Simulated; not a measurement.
{"formula": "BaCuSeF", "space_group": "P4/nmm", "property": "each d shell's own U and V, and the gap and moments with them", "method": {"name": "linear response for U and V in r²SCAN, starting from the crystal as relaxed in r²SCAN", "program": "dft", "settings": {"element": "Cu"}, "run_in": "r²SCAN+U+V", "as_run": ["Linear response in the DFT code, in r²SCAN, gives this crystal no U. Cu has a full d shell, with every orbital at least 97% filled, and a full shell barely responds to a shift of its levels, so that a U from it would mean nothing."], "in_general": "U, the repulsion within a d shell, and V, that with the ligands' p shells, come from their occupations' response to shifted levels, self-consistently in r²SCAN, on the ground state's structure and magnetic order. A U belongs to its functional and orbitals, here the 2+ ions'. Gaps missed measured ones by 0.4 eV on average in chlorides, bromides and chalcogenides, and 1 in oxides. MnF₂'s is over 3 eV too narrow. The DFT code calculates the states, their responses and each U and V. Our own scripts take means, gaps and orbitals' shares from its outputs, and the middle of any V that it gives only as a range."}, "values": {"mean_U_by_linear_response_in_r²SCAN_in_eV": null, "mean_V_to_the_ligands_by_linear_response_in_r²SCAN_in_eV": null, "band_gap_by_r²SCAN+U+V_in_eV": null, "band_gap_by_r²SCAN+U_with_its_own_U_and_no_V_in_eV": null, "largest_moment_of_an_atom_by_r²SCAN+U+V_in_μB": null}, "structure": {"origin_choice": 2, "cell": {"a": 4.221, "c": 9.17}, "sites": [["Ba", "2c", 0.25, 0.25, 0.3288], ["Cu", "2a", 0.75, 0.25, 0], ["Se", "2c", 0.25, 0.25, 0.8483], ["F", "2b", 0.75, 0.25, 0.5]], "relaxed_in": "r²SCAN", "starting_structure": "a calculated one from the Materials Project"}, "notes_on_the_results": {"notes": ["Linear response in the DFT code, in r²SCAN, gives this crystal no U. Cu has a full d shell, with every orbital at least 97% filled, and a full shell barely responds to a shift of its levels, so that a U from it would mean nothing."]}, "run_times": {"this_calculation": ["r²SCAN+U+V ground state (8 atoms, 18 k-points): 5 s on 4 vCPUs (AMD EPYC)."]}}